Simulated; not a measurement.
{"fragment": "Hacac", "formula": "C5H8O2", "abbreviations": {"Hacac": "acetylacetone (enol), C5H8O2"}, "face": "Ir(211)", "about": "Part of a network of reactions for the thermal atomic layer deposition of Ir on itself. The slab was cut from the crystal at rev-vdW-DF2's lattice (a = 3.859 Å), and is 8.5 Å thick, with its lowest 50% of atoms held. It has (111) terraces three atoms wide, between (100) steps. In rev-vdW-DF2's tests of this slab with Cl, CO and an adatom, a finer k-mesh than the energies' moved an energy of adsorption by up to 0.008 eV (0.4%), a wider cell (where the site was the same) by 0.009 eV (0.5%), and more held layers by 0.02 eV (1.2%), where the percentages are of those energies' mean size.", "method": "Plane-wave PAW DFT. rev-vdW-DF2 made the structures and vibrations, from starts that learned potentials proposed, and r²SCAN+rVV10, optB88-vdW and RPBE are single points on those structures. optB88-vdW is close kin to rev-vdW-DF2, so their agreement shows little, and RPBE has no dispersion, so it binds large fragments too weakly. A star marks what is adsorbed. Each fragment is alone in its cell on a clean face, where a film that grows is crowded and rough. Energies are electronic, with no zero-point energy unless they say so. The slab is Ir72, with its lowest 36 atoms held, in a cell of 1.09 nm² by 27.5 Å, with a dipole correction. Its k-mesh is 2×2 shifted for structures and 3×3 shifted for energies, which are extrapolated from a Gaussian smearing of 0.2 eV. Each energy had a search for lower electronic states. rev-vdW-DF2's also tested for a magnet, and the other methods have spin only where it found one. Free molecules and solids were relaxed in rev-vdW-DF2 too, in cells and meshes of their own, and each method has one cutoff for them and the slab. Atoms count as bonded within 1.22 times the sum of their covalent radii plus 0.1 Å, and hollows of different stacking aren't told apart. Wavenumbers are with the slab held still, so by the reduced mass the stretch of a bond to one of its atoms is too low, by up to about half where that atom is much the lighter.", "search": "The learned potential PET-MAD relaxed 112 starts, which were made by docking it at random sites. It then tried 96 changes to the lowest. Another learned potential relaxed 144 more starts. DFT relaxed 5 of the proposed structures.", "known_errors": ["Against 9 binding energies of H, O and small molecules on Ru, Rh and Ir, derived from measurements, the mean absolute error was 0.33 eV (29% of the mean size) in rev-vdW-DF2, 0.49 (43%) in r²SCAN+rVV10, 0.33 (29%) in optB88-vdW and 0.29 (25%) in RPBE. In rev-vdW-DF2, all of them were too strong. RPBE's error is mostly that of NH₃ and two alkanes, which it binds too weakly or not at all. In rev-vdW-DF2, 7 differences between them of over 0.2 eV (0.61 on average) were 25% off, and 100% had the right sign. So rev-vdW-DF2 missed our pass mark (0.2 eV and 25%, with differences under 50% off and 85% right in sign). Trends between faces are barely tested. No measured case had a halogen, a precursor or a large ligand, or was on Mo or a compound.", "A random 75 early fragments were searched again, about three times as hard and from another seed. In rev-vdW-DF2 that found a state over 0.1 eV lower (3% of a mean formation energy) in 6 of them, by at most 0.8 eV. The larger ones among them had had about 50 to 65 starts on PET-MAD, where later ones have 112."], "first_starts_that_became_something_else_on_PET-MAD": {"CH3C(O)CC(CH3)OH* + H*": 1}, "adsorption_energy_eV": {"reaction": "Hacac(g) → Hacac*", "rev-vdW-DF2": -2.29, "r²SCAN+rVV10": -2.76, "optB88-vdW": -2.27, "RPBE": -0.8, "range": "1.96 eV, 97% of their mean size (0.49 eV without RPBE)", "signs": "agree"}, "formation_energy_eV": {"reaction": "5 CH4(g) + 2 H2O(g) → Hacac* + 8 H2(g)", "rev-vdW-DF2": 3.01, "r²SCAN+rVV10": 3.26, "optB88-vdW": 2.96, "RPBE": 5.32, "range": "2.36 eV, 65% of their mean size (0.30 eV without RPBE)", "signs": "agree"}, "desorption": {"about": "Whole, by detailed balance with an ideal gas, assuming that every collision sticks with no barrier, on 15 sites a nm². It may react sooner. The adsorbate's atoms vibrate harmonically on a rigid slab, with imaginary modes and those under 50 cm⁻¹ raised to that, which understates the entropy of what is loosely bound.", "°C": [200, 300, 400], "rev-vdW-DF2_zero_point_change_on_adsorbing_eV": 0.02, "free_energy_of_adsorption_at_10_Pa_eV": {"rev-vdW-DF2": [-0.82, -0.52, -0.22], "r²SCAN+rVV10": [-1.29, -0.99, -0.69], "optB88-vdW": [-0.79, -0.49, -0.2], "RPBE": [0.67, 0.97, 1.27]}, "log10_rate_constant_per_s": {"rev-vdW-DF2": [-4.8, -0.7, 2.2], "r²SCAN+rVV10": [-9.8, -4.8, -1.4], "optB88-vdW": [-4.5, -0.5, 2.4], "RPBE": [11.1, 12.4, 13.3], "range": [20.9, 17.2, 14.7], "range_without_RPBE": [5.3, 4.3, 3.8]}}, "in_rev-vdW-DF2": {"bonded": "C to 1 Ir (×3); O to 1 Ir", "bonds_to_the_slab_Å": {"C5–Ir(s)": [2.18], "O6–Ir(s)": [2.08], "C7–Ir(s)": [2.17], "C9–Ir(s)": [2.3]}, "own_bonds_Å": {"C1–C5": 1.5, "C5–O6": 1.35, "C5–C7": 1.48, "C7–C9": 1.44, "C9–C10": 1.5, "C9–O14": 1.35}, "bader_charge_e": -0.22, "bader_charges_e": {"C1": 0.02, "C5": 0.55, "O6": -1.0, "C7": -0.1, "C9": 0.54, "C10": 0.03, "O14": -1.09}, "work_function_eV": {"clean": 5.53, "with_it": 4.86}, "d_band_centre_of_the_bonded_atoms_when_clean_eV": -1.9, "largest_move_of_a_slab_atom_Å": 0.09, "wavenumbers_cm-1": "46 77 88 133 172 193 213 216 240 306 361 376 406 456 464 569 620 818 824 839 869 948 985 992 997 1111 1167 1245 1310 1343 1344 1368 1405 1411 1413 1423 1481 2912 2915 2968 2986 3010 3026 3041 3119", "poses_and_their_eV_above_it_on_the_structures_mesh": [["C to 1 Ir (×3); O to 1 Ir", 0.0], ["C to 1 Ir (×3); O to 1 Ir", 0.1], ["O to 1 Ir; C to 1 Ir (×2)", 0.11], ["O to 1 Ir; C to 1 Ir (×2)", 0.21]], "structure_Å": "C1 0.00 0.00 2.39; H2 0.90 0.40 1.90; H3 0.17 0.01 3.48; H4 -0.86 0.64 2.16; C5 -0.26 -1.41 1.95; O6 -1.50 -1.91 2.12; C7 0.86 -2.37 1.96; H8 1.86 -1.94 2.08; C9 0.69 -3.75 2.35; C10 1.83 -4.55 2.92; H11 2.80 -4.22 2.51; H12 1.68 -5.62 2.71; H13 1.85 -4.43 4.01; O14 -0.51 -4.23 2.74; H15 -1.19 -3.53 2.53; Ir(s) -1.31 -1.66 0.06; Ir(s) 0.83 -3.44 0.08"}, "run_times": ["a search for a fragment's poses with the learned potential PET-MAD (87 atoms): 613 s on 16 vCPUs (AMD EPYC).", "relaxations with a learned potential, and not DFT (87 atoms): 23 s on one shared H100.", "rev-vdW-DF2 relaxation of a slab, 6 runs (72 to 87 atoms): 37 to 471 s each on 16 vCPUs (AMD EPYC).", "rev-vdW-DF2 single point on a slab, with a search for lower electronic states, 3 runs (72 to 87 atoms): 43 to 1,000 s each on 16 vCPUs (AMD EPYC, Intel Xeon).", "r²SCAN+rVV10 single point on a slab, with a search for lower electronic states, 2 runs (72 to 87 atoms): 212 to 302 s each on 16 vCPUs (AMD EPYC).", "optB88-vdW single point on a slab, with a search for lower electronic states, 2 runs (72 to 87 atoms): 61 to 76 s each on 16 vCPUs (AMD EPYC).", "RPBE single point on a slab, with a search for lower electronic states, 2 runs (72 to 87 atoms): 53 to 162 s each on 16 vCPUs (AMD EPYC, Intel Xeon).", "rev-vdW-DF2 force constants of an adsorbate by finite differences in the DFT code, 3 runs (87 atoms): 512 to 2,418 s each on 16 vCPUs (AMD EPYC, Intel Xeon)."]}